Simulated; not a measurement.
{"formula": "RbKBeH4", "space_group": "Cmcm", "property": "refractive index and optical absorption", "method": {"name": "r²SCAN by independent particles, moved to HSE06's gap, without excitons, local fields, phonons or spin–orbit coupling", "program": "dft", "known_error": "In our tests on 54 crystals with direct gaps over 1.2 eV, it missed the refractive index measured below the gap by 3% on average, while Abbe numbers were about a quarter too high, and absorption near the edge was often only half the measured."}, "notes": ["Coordinates of k are in the reciprocal axes of the conventional cell.", "The remaining notes are on the crystal's structure and ground state.", "The gap in r²SCAN is typically 20 to 30% too narrow, by our tests."], "structure": {"cell": {"a": 5.281, "b": 9.766, "c": 9.032}, "sites": [["Rb", "4a", 0, 0, 0], ["K", "4c", 0, 0.2967, 0.25], ["Be", "4c", 0, 0.6328, 0.25], ["H", "8f", 0, 0.2812, 0.6166], ["H", "8g", 0.2219, 0.5479, 0.25]], "relaxed_in": "r²SCAN", "starting_structure": "a calculated one from the Alexandria database"}, "values": {"refractive_index_at_long_wavelengths": 1.6, "electronic_permittivity": 2.55, "refractive_index_at_589_nm": 1.63, "refractive_index_at_589_nm_by_polarisation": {"along a": 1.62, "along b": 1.62, "along c": 1.63}, "birefringence_at_long_wavelengths": 0.01, "birefringence_at_589_nm": 0.013, "abbe_number": 30, "onset_of_direct_absorption_at_1_per_μm_eV": 5.65, "onset_above_band_gap_eV": 0.25, "onset_of_direct_absorption_at_10_per_μm_eV": 5.95, "direct_absorption_at_589_nm_per_μm": 0, "efficiency_of_an_ideal_solar_cell_0.5_μm_thick_by_direct_absorption_percent": 0.0}, "ground_state": {"method": "r²SCAN", "program": "dft", "energy_above_hull_meV_per_atom": 40, "magnetic_order": "none"}, "notes_on_the_results": {"notes": ["Every transition is moved up by 0.67 eV, which makes the least direct gap 5.61 eV, as in HSE06. The band gap in HSE06 is 5.40 eV, and without phonons nothing is absorbed between the two.", "The transition across r²SCAN's least direct gap, at the zone-boundary point k = (0, 1, 0), is allowed: its Kane energy 2|p|²/m is 1.63 eV, as a mean over polarisations (4.9 along a, 0.00 along b and 0.00 along c).", "Some polarisation reaches 1 per μm at 5.61 eV, and at 5.92 eV all of them do, a spread of 0.31 eV. By axis, it is first reached at 5.61 eV along a, 5.92 eV along b and 5.67 eV along c.", "Up to 13 eV, the mean ε₂, smoothed by 0.1 eV, has peaks of 4.3 at 7.3 eV and 2.3 at 9.3 eV.", "The onsets share the error of HSE06's gap. In our tests on crystals other than halides to which it gave 4 to 6 eV, HSE06 missed 14 measured band gaps by 0.4 eV on average, nearly always too narrow, and 28 edges of absorption by as much, either way."]}, "run_times": {"this_property": ["HSE06 single point with band energies (14 atoms, 24 k-points, bands at 3 k-points): 8 s on 16 vCPUs (Intel Xeon).", "r²SCAN single point with independent-particle optics (14 atoms, 81 k-points, 72 bands, k·p interpolation between the k-points): 42 s on 4 vCPUs (Intel Xeon).", "r²SCAN single point with independent-particle optics (14 atoms, 81 k-points, 1 k-point for the optics, 30 empty bands): 14 s on 4 vCPUs (Intel Xeon).", "Together these used 5.9 vCPU-minutes."]}}